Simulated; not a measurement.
{"material": "amorphous Ta₈₅Ti₁₅ oxide", "family": "optical oxide films and glasses", "design": {"base": "Ta", "second": "Ti", "second_percent": 15, "third": null, "third_percent": 0, "fourth": null, "fourth_percent": 0}, "nominal_atomic_percent": {"O": 70.8, "Ta": 24.82, "Ti": 4.38}, "method": "The learned potential PET-MAD-S 1.6 cooled 6 melts of about 99 atoms (starting temperature 4000 to 4400 K) at 88 to 96 K/ps, with its pressure corrected to DFT's, to 45% of their starting temperature, and then to 300 K in a few ps. r²SCAN+rVV10 then relaxed each glass's atoms and volume at 0 K. Springs kept the hot anions from pairing. So fast a quench leaves more disorder than a real glass has, and the composition may really crystallise or unmix. VASP then calculated the cells in r²SCAN+rVV10 at one k-point, without spin. A cell counts as relaxed if no force is over 0.15 eV/Å. A learned potential proposes how the ions follow a strain or a field, and directions in which it slides are pinned. That can leave one cell's modulus a fifth too high. The moduli are Voigt's averages, an upper bound. Neighbours are counted within 1.32 times the cation's usual distance to its three nearest anions, and their means are over the cations. The mean bond length averages each kind of bond's median. The formation energy is from the elements' crystals and molecules, whose runs had their own cutoff and k-meshes, with no correction. The electrons' responses are plain r²SCAN's. The spectrum is of independent electrons on a finer mesh, with the empty bands raised by HSE06's shift. Tauc's line is fitted where α is 30,000 to 200,000 per cm, and no gap is given where it ends well below the cells' lowest transitions. The index is at 633 nm, from ε∞ in a finite field, with that spectrum's dispersion.", "check_against_measurements": {"summary": "Against measurements on dense films and bulk glasses of oxides and oxynitrides, this method's mean error, and its root-mean-square error in a change, were: density 1% low and 5% (45 cases); Young's modulus 18% low and 21% (29 cases); index 1% high and 3% (34 cases); dielectric constant κ 3% low and 37% (76 cases); Tauc gap 13% low and 23% (31 cases, and 1 with no value). Over amorphous materials of all sorts, they were 1% high and 2% for 50 bond lengths, and 1% high and 13% for 53 coordination numbers. No formation energy or thermal conductivity was compared.", "properties": {"density": {"bar": "met", "least_change_taken_as_resolved": "12%"}, "Young's modulus": {"bar": "missed, with an error in a change of 21% (23% among films), against a bar of 11% and 64% for predicting no change", "least_change_taken_as_resolved": "26%"}, "refractive index": {"bar": "missed, with an error in a change of 4.1% among films, against a bar of 3.5% and 19% for predicting no change", "least_change_taken_as_resolved": "7%"}, "dielectric constant κ": {"bar": "missed, with an error in a change of 37% (45% among films), against a bar of 15% and 90% for predicting no change", "least_change_taken_as_resolved": "57%"}, "Tauc gap": {"bar": "missed, with an error in a change of 23%, against a bar of 9% and 39% for predicting no change", "least_change_taken_as_resolved": "26%"}, "mean bond length": {"bar": "missed, with an error in a change of 2.7% among films, against a bar of 2% and 22% for predicting no change", "least_change_taken_as_resolved": "4%"}, "mean coordination number": {"bar": "missed, with an error in a change of 13% (15% among films), against a bar of 10% and 69% for predicting no change", "least_change_taken_as_resolved": "17%"}}}, "density_g_per_cm3": {"mean": 7.07, "standard_error": 0.119, "cells": 6}, "youngs_modulus_gpa": {"mean": 91.051, "standard_error": 7.076, "cells": 6}, "refractive_index": {"mean": 2.162, "standard_error": 0.005, "cells": 4}, "static_dielectric_constant": {"mean": 22.276, "standard_error": 0.966, "cells": 4}, "tauc_gap_ev": {"mean": 4.438, "standard_error": 0.013, "cells": 4}, "mean_coordination": {"mean": 5.609, "standard_error": 0.048, "cells": 6}, "mean_bond_length_angstrom": {"mean": 1.945, "standard_error": 0.004, "cells": 6}, "formation_energy_ev_per_atom": {"mean": -3.05, "standard_error": 0.004, "cells": 6}, "reuss_lower_bound_on_youngs_modulus_gpa": 79.919, "neighbours": {"O": {"Ta": {"number": 2.002, "median_distance_angstrom": 1.957}, "Ti": {"number": 0.31, "median_distance_angstrom": 1.871}}, "Ta": {"O": {"number": 5.709, "median_distance_angstrom": 1.957}}, "Ti": {"O": {"number": 5.038, "median_distance_angstrom": 1.871}}}, "spectrum": {"note": "Near and below the gap it includes the defect states that so fast a quench leaves.", "photon_energy_ev": [3.4, 3.9, 4.4, 4.9, 5.4, 5.9, 6.4, 6.9, 7.4], "epsilon_2": [0.0, 0.0, 0.018, 0.623, 2.375, 4.438, 5.703, 5.989, 5.525]}, "notes_on_the_results": {"remarks": ["HSE06's highest filled and lowest empty levels at Γ, which may be a defect's, lie 4.30, 4.47, 4.63, 4.28 eV apart in the cells. It puts the six levels on each side of the gap 1.15 eV further apart, on average, than r²SCAN does.", "Tauc's line is fitted to the cells' mean r²SCAN spectrum of independent electrons, raised by that much, where α is 30,000 to 200,000 cm⁻¹. α first reaches 10,000 cm⁻¹ at 4.60 eV and 100,000 cm⁻¹ at 5.10 eV.", "The cells' own indices are 2.163, 2.156, 2.153, 2.176, and those cells' mean density is 7.203 g/cm³."]}, "run_times": ["melt and quench on the learned potential PET-MAD-S 1.6 (with VASP's single points, to correct its pressure), 6 runs (96 to 103 atoms): 4,967 to 9,710 s each on 4 vCPUs (AMD EPYC, Intel Xeon).", "r²SCAN+rVV10 relaxation in VASP, 6 runs (96 to 103 atoms): 467 to 3,101 s each on 16 vCPUs (AMD EPYC, Intel Xeon).", "r²SCAN response to a field in VASP, 4 runs (96 to 103 atoms): 2,566 to 3,704 s each on 16 vCPUs (AMD EPYC).", "r²SCAN+rVV10 force constants in VASP, 4 runs (96 to 103 atoms): 772 to 1,025 s each on 16 vCPUs (AMD EPYC, Intel Xeon).", "r²SCAN+rVV10 elastic constants in VASP, 6 runs (96 to 103 atoms): 1,279 to 1,786 s each on 16 vCPUs (AMD EPYC, Intel Xeon).", "HSE06 levels in VASP, 4 runs (96 to 103 atoms): 296 to 345 s each on 16 vCPUs (AMD EPYC, Intel Xeon).", "r²SCAN optical spectrum in VASP, 4 runs (96 to 103 atoms): 771 to 1,190 s each on 16 vCPUs (AMD EPYC, Intel Xeon)."]}